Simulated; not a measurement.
{"series": "The residual resistivity of WSi2 (C11b) as it loses its order", "what_changes": "the long-range chemical order, and lastly the lattice", "about": "These values are gathered from the members' own records, and the series may have further members that aren't given here. A pair of members is compared in the methods that have both. The methods disagree on it if two put it in opposite orders, each by more than any stated margin, and it's otherwise too close to tell if one is within that margin. Signs are counted likewise. A percentage is null where the mean size is within the margin. Agreement between methods doesn't show that they're right.", "quantities": [{"quantity": "the residual resistivity, in µΩ·cm", "methods_and_checks": [{"for": ["an order of 0.90", "an order of 0.76", "an order of 0.50"], "about": "The Kubo–Greenwood formula on plane-wave DFT in VASP, with our own extrapolation from an added scattering rate η to none, in three random supercells of about 200 sites, with their atoms at rest after relaxations by a learned potential and then PBEsol. The cells' scatter leaves a value unsure by several per cent or more, in all the methods alike, so close members' order is unsure. We didn't calculate whether a crystal would hold so much disorder. We compared about 680 of our results with about 3 defects for each 100 sites, in PBEsol, with the dilute limit by another method and program, which they needn't match exactly. In hosts with ample carriers, about 530 defects with no spin gave a median of 0.99 times that limit, with four fifths between 0.78 and 1.22 times, and all between 0.3 and 2.5. Another 70 weak scatterers, whose limit is under 5 µΩ·cm, gave 0.8 to 2.3 times, and 34 that were run with spin 0.2 to 1.9. In semimetals and other hosts with few carriers, 46 gave 0.1 to 3.3 times. That leaves out the cases that we call unresolved and ten whose guests lay in another place, and no larger amount was compared. The functionals share these errors, so their spread is no bound on them. This method narrowly passed its lab check on crystals. r²SCAN (or PBEsol, for three with moments) was off by a factor of 1.32 on average, where our limit for passing is 1.35, against the measured residual resistivities of 21 crystals with 2 to 26% of vacancies or solutes. It gave 0.6 to 1.3 times the measured value, but 3.5 times for one nitride whose perfect crystal is unstable. It put in the right order all ten pairs that differ only in amount, and whose measured values differ by over 20%. None had interstitials or exchanged atoms, and none was of NiAl, TiN, Ru, Mo, Rh or Ir."}, {"for": ["amorphous"], "about": "The Kubo–Greenwood formula on plane-wave DFT in VASP, with our own extrapolation from an added scattering rate η to none, in three glasses of about 140 atoms that a learned potential quenched, with their atoms at rest after relaxations by a learned potential and then PBEsol. The cells' scatter leaves a value unsure by several per cent or more, in all the methods alike, so close members' order is unsure. We haven't tested the size of the glass's cell, or the speed of its quench. This method missed its lab check on glasses. r²SCAN (or PBEsol, for one with moments) was off by a factor of 1.5 on average, where our limit for passing is 1.35, against the measured resistivities of 14 amorphous alloys of transition metals with Si, Al or N. It was too low for 12 of them, and sevenfold too low for the richest in Si. It also put two of Ti with Si in the wrong order, among three pairs that differ only in composition. All were of two elements, only one had N, and none had Cu, Ru, Rh, Ir, B, C, O or two transition metals."}], "members": [{"member": "an order of 0.90", "note": "Above about 300 µΩ·cm, localisation and the functionals' too small gaps matter, so the true value may be far higher. The perfect crystal has few or slow carriers, which so few k-points sample poorly, so with few or weak defects the value may be off severalfold. Spin–orbit coupling, which these values lack, raised the resistivity of a lone defect of their sort by 29% in our other runs.", "r²SCAN": 402.0, "PBEsol": 362.0, "LDA": 357.0}, {"member": "an order of 0.76", "note": "Above about 300 µΩ·cm, localisation and the functionals' too small gaps matter, so the true value may be far higher. The perfect crystal has few or slow carriers, which so few k-points sample poorly, so with few or weak defects the value may be off severalfold. Spin–orbit coupling, which these values lack, raised the resistivity of a lone defect of their sort by 29% in our other runs.", "r²SCAN": 325.0, "PBEsol": 300.0, "LDA": 297.0}, {"member": "an order of 0.50", "note": "The perfect crystal has few or slow carriers, which so few k-points sample poorly, so with few or weak defects the value may be off severalfold. Spin–orbit coupling, which these values lack, raised the resistivity of a lone defect of their sort by 29% in our other runs. In the relaxation up to 26% of a cell's atoms on sites moved by over 0.6 Å, so the lattice has partly rebuilt itself, and the name says only how it began. A cell changed its shape by 4%, which a film's surroundings might not allow.", "r²SCAN": 260.0, "PBEsol": 241.0, "LDA": 239.0}, {"member": "amorphous", "note": "Above about 300 µΩ·cm, localisation and the functionals' too small gaps matter, so the true value may be far higher. In our lab check, glasses with 65% of Si or more came out too low, by up to sevenfold. A relaxation stopped early, with forces of up to 0.20 eV/Å and pressures of up to 0.1 GPa.", "r²SCAN": 315.0, "PBEsol": 289.0, "LDA": 287.0}], "agreement": {"margin": 2.0, "all methods": {"on_each_member's_sign": {"agree": 4, "disagree": 0}, "on_each_pair's_order": {"agree": 6, "disagree": 0}}, "PBEsol against r²SCAN": {"on_each_member's_sign": {"agree": 4, "disagree": 0}, "on_each_pair's_order": {"agree": 6, "disagree": 0}, "mean_difference": -27.5, "mean_absolute_difference_as_percent_of_the_mean_size": 8.4, "mean_absolute_difference_in_changes_between_members_as_percent_of_their_mean_size": 14.7}, "LDA against r²SCAN": {"on_each_member's_sign": {"agree": 4, "disagree": 0}, "on_each_pair's_order": {"agree": 6, "disagree": 0}, "mean_difference": -30.5, "mean_absolute_difference_as_percent_of_the_mean_size": 9.4, "mean_absolute_difference_in_changes_between_members_as_percent_of_their_mean_size": 16.5}}}]}